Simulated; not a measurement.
{"formula": "La4PdPTe2", "space_group": "P2/m", "property": "optical response and colour of a metal", "method": {"name": "r²SCAN+rVV10", "program": "dft", "known_error": "In our tests on 21 metals, its reflectance near 633 nm missed the measured one by 4 percentage points in the median, but by 19 to 28 in copper, TiN and AuAl₂, and in an earlier test by 38 in VN."}, "notes": ["The spectrum is that of independent particles, without local fields or spin–orbit coupling. The free electrons' damping isn't calculated, but taken as 0.1 eV. The transitions between bands are smeared by 0.1 eV, and their lifetimes, which would smooth peaks and dips, are left out.", "A reflectance is a flat surface's at normal incidence, and the colour is that of its mirror reflection in daylight. They and ε are means over polarisations. The film is free-standing and has that mean ε, and the sunlight is AM1.5G. The sphere is far smaller than the wavelength, and a value for a range is a mean over photon energy. The dip is the lowest clear local minimum from 390 to 750 nm, and its place is only rough.", "r²SCAN+rVV10 misplaces the f levels of La, so the transitions from or to them are unreliable.", "The lowest plasmon is taken as the first energy at which ε₁ rises through zero with an ε₂ under 2, or under 5 if that zero is sharp. The strongest peak of energy loss can lie far higher. Over 8 eV ε₁ often grazes zero, so the plasmon can be many eV wide, and another zero could have counted. Its energy hasn't been tested against measurement."], "structure": {"cell": {"a": 7.658, "b": 4.345, "c": 7.791, "beta": 108.6}, "sites": [["La", "2m", 0.2655, 0, 0.779], ["La", "2n", 0.2432, 0.5, 0.2208], ["Pd", "1a", 0, 0, 0], ["P", "1e", 0.5, 0.5, 0], ["Te", "1f", 0, 0.5, 0.5], ["Te", "1g", 0.5, 0, 0.5]], "relaxed_in": "r²SCAN+rVV10", "starting_structure": "a calculated one from the Alexandria database"}, "values": {"unscreened_plasma_energy_of_free_electrons_eV": 2.0, "least_unscreened_plasma_energy_over_polarisations_eV": 1.44, "polarisation_of_plasmon_and_onset": "in the direction in which the crystal conducts best", "lowest_plasmon_eV": 11.16, "interband_onset_eV": null, "reflectance_percent": {"450 nm": 30, "550 nm": 34, "633 nm": 26, "650 nm": 25}, "permittivity_at_633_nm": {"ε1": 7.6, "ε2": 4.6}, "dip_in_reflectance": {"wavelength_nm": 420, "reflectance_percent": 29}, "interband_ε2": {"0.5 eV": 38, "0.75 eV": 24, "1 eV": 12, "1.25 eV": 7.1, "1.5 eV": 4.8, "2 eV": 5.0, "3 eV": 6.2, "5 eV": 8.9}, "colour_CIELAB": {"L*": 63, "a*": -6, "b*": 3, "C*": 7}, "sunlight_absorbed_by_an_opaque_piece_percent": 63, "daylight_through_a_10_nm_film_percent": 48, "width_of_hyperbolic_range_eV": 0.0, "absorption_of_a_small_sphere_in_water_um2_per_um3": {"400 to 700 nm": 12, "700 to 1350 nm": 13}, "mean_interband_ε2_from_800_to_2500_nm": 15}, "ground_state": {"method": "r²SCAN+rVV10", "program": "dft", "energy_above_hull_meV_per_atom": 74, "magnetic_order": "none"}, "notes_on_the_results": {"notes": ["The free electrons' plasma energy is 2.00 eV (2.4 along b, 2.1 at 47° from c and 1.4 at 28° from a). The plasmon is given for light polarised in the direction in which the crystal conducts best. That polarisation's ε₁ first rises through zero at 1.45 eV, but with an ε₂ of 4.6 that is too damped to count as a plasmon. With such a loss a zero counts only if its width is under a fifth of its energy, and this one's width is 0.58 eV. The lowest zero that is sharp, or has little loss, is the plasmon at 11.16 eV.", "Up to 8 eV, the mean ε₂ of the transitions between bands has local peaks of 8.7 at 2.3 eV and 10 at 4.0 eV. For light polarised in the direction in which the crystal conducts best, the ε₂ of the transitions between bands is already over 1 at 0.3 eV, the lowest energy that is looked at, so no onset is given. A clear window, in which it stays under 1 just above the plasmon, is looked for only where the plasmon lies under 5 eV.", "At 633 nm, depending on the polarisation, the reflectance runs from 24 to 31%, a contrast of 8 points by the unrounded values.", "Between 0.5 and 5 eV, a small sphere of it in water absorbs with its most prominent peak at 1.35 eV, where its cross-section for each volume is 17 μm² per μm³ and ε is −1.4 + 6.1i for the polarisation that absorbs most. By 5 eV that cross-section has risen further, to 41. The sphere's plasmon needs ε₁ near −3.5 and a small ε₂.", "From 0.3 eV, the lowest energy that is looked at, to 0.78 eV, ε₁ is negative for one polarisation and positive for another, and that is the widest of several such stretches. But to count as hyperbolic it has to be larger in size than ε₂ in both, and no such range is 0.05 eV wide. Within that stretch it comes nearest at 0.57 eV, where ε is −25 + 39i at 52° from c and 6.2 + 29i at 33° from a."]}, "run_times": {"this_property": ["r²SCAN+rVV10 single point with independent-particle optics (8 atoms, 240 k-points, 120-point k-mesh for the optics, 171 bands, k·p interpolation between the k-points): 44 s on 16 vCPUs (AMD EPYC)."]}}